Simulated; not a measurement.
{"formula": "Ba5(BO3)3F", "space_group": "Pnma", "property": "the band gap in LAK, TASK, mTASK or HLE17, semilocal stand-ins for a hybrid", "method": {"name": "a meta-GGA made for gaps, starting from the crystal as relaxed in r²SCAN", "program": "VASP 6.6.1", "settings": {"functional": "TASK"}, "run_in": "TASK", "in_general": "Each meta-GGA is self-consistent on the ground state's structure and magnetic order, without spin–orbit coupling. Against measured gaps, our mean signed errors for s–p semiconductors and for insulators over 4.5 eV were: TASK +0.1 and −0.5 eV, mTASK +0.4 and +0.5, LAK −0.2 and −2.4, HLE17 −0.3 and −1.7, and r²SCAN −0.6 and −2.5. All were low for oxides with empty d shells, and TASK averaged −0.7 in oxides and fluorides. VASP gives the levels, and our own scripts find the band edges. Any check in GPAW calls Libxc through a wrapper of our own for LAK and HLE17, and makes some of its PAW files afresh."}, "structure": {"cell": {"a": 7.634, "b": 14.835, "c": 10.304}, "sites": [["Ba", "4c", 0.2125, 0.25, 0.021], ["Ba", "8d", 0.0258, 0.6103, 0.2525], ["Ba", "8d", 0.2463, 0.1194, 0.3739], ["B", "4c", 0.2212, 0.25, 0.6145], ["B", "8d", 0.1986, 0.0403, 0.0602], ["O", "4c", 0.067, 0.25, 0.5452], ["O", "4c", 0.2194, 0.25, 0.7493], ["O", "4c", 0.3801, 0.25, 0.5507], ["O", "8d", 0.0919, 0.0892, 0.1429], ["O", "8d", 0.2211, 0.0374, 0.6048], ["O", "8d", 0.2252, 0.0681, 0.9332], ["F", "4c", 0.3958, 0.25, 0.2356]], "relaxed_in": "r²SCAN", "starting_structure": "a measured one from the Crystallography Open Database"}, "values": {"band_gap_in_TASK_in_eV": 6.53, "excess_of_the_least_direct_gap_over_the_band_gap_in_TASK_in_eV": 0}, "notes_on_the_results": {"notes": ["Band gap in TASK, by VASP, on the structure that r²SCAN gave: 6.53 eV, direct, at Γ.", "Band gap in r²SCAN itself, by our DFT code in the ground state: 4.63 eV, direct, at Γ."]}, "run_times": {"this_calculation": ["VASP, TASK ground state and band-edge search (72 atoms, 12 k-points): 1.7 h on 16 vCPUs (Intel Xeon)."]}}